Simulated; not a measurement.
{"formula": "HfNiAl", "space_group": "P-62m", "property": "electron–phonon coupling and superconductivity", "method": {"name": "An attempt at harmonic phonons and their coupling to the electrons by linear response in r²SCAN, without spin–orbit coupling", "program": "dft", "known_error": "In our tests, several metals that have been made had an imaginary phonon in PBEsol, and of the 48 that didn't, three had one in r²SCAN."}, "structure": {"cell": {"a": 6.837, "c": 3.43}, "sites": [["Hf", "3f", 0.4084, 0, 0], ["Ni", "1a", 0, 0, 0], ["Ni", "2d", "1/3", "2/3", 0.5], ["Al", "3g", 0.7504, 0, 0.5]], "relaxed_in": "r²SCAN", "starting_structure": "a calculated one from the Materials Project"}, "values": {"electron_phonon_coupling_lambda": null, "superconducting_temperature_K": null}, "ground_state": {"method": "r²SCAN", "program": "dft", "energy_above_hull_meV_per_atom": 0, "magnetic_order": "none"}, "notes_on_the_results": {"notes": ["No value is given. In r²SCAN it has an imaginary harmonic phonon, of 5.5i meV at q = (0.5, 0, 0.5) in the reciprocal axes of the cell that is given. The crystal may distort, or be held by its atoms' own motion, or the functional may be wrong. In that phonon, Ni has 65% of the atoms' mean square displacement, Hf 24% and Al 12%. That displacement is 73% along c and 27% in the plane of a and b. Of the mean square motion between Ni and its nearest neighbours (Al and Hf), 8% is along the bonds and the rest across them."]}, "run_times": {"this_property": ["r²SCAN single point, 2 runs (9 atoms): 7 s (112 k-points) and 27 s (960 k-points) on 4 vCPUs (AMD EPYC).", "r²SCAN relaxation (9 atoms, 396 k-points, 4 steps): 19 s on 4 vCPUs (AMD EPYC).", "r²SCAN DFPT electron–phonon coupling with its ground state, Boltzmann resistivity and Eliashberg equations, stopped early after an imaginary phonon (9 atoms, 128 k-points, 16-point q-mesh): 2.1 min on 60 vCPUs (Intel Xeon).", "Together these used 2.1 vCPU-hours."]}}